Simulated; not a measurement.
{"formula": "CoTh2Br2", "space_group": "C2/m", "property": "orbital make-up of the electronic states", "method": {"name": "r²SCAN+rVV10, with Löwdin's projections of the states", "program": "our DFT code", "known_error": "In our tests on 61 crystals, our DFT code and VASP agreed within 0.05 eV on a centre and 1 point on a share nine times in ten, but another choice of orbitals often changes a share by 10 to 60% of itself, and typically moves a centre by 0.1 eV, or by 0.3 for an early metal's d and 0.7 for a metal's p."}, "notes": ["Our DFT code projects the states on free atoms' orbitals, made orthogonal by Löwdin's method, and our own script averages over energy, so counts and shares are approximate.", "A shell's centre is the mean energy of the middle 80% of its filled states, over all its element's atoms, and its marks are the means around their 10% and 90% points. Its count includes its share of the bonds, so a formally empty shell has one too.", "Energies are from the Fermi level, and states are counted down to −12 eV, or −17 for Th 6d and Br 4p. A shell may have gaps between its marks, so its centre is a mean and needn't be a level. Weight in a distant band can pull a mark far out, and the centre too.", "Densities of states are of both spins, and are converged to about 5%, except beside narrow peaks and in dips. Those at the Fermi level are averaged over about 0.1 eV, so beside a steep edge they take in its tail.", "The rest of the states lies in shells that aren't named, such as most elements' outer s, or in no orbital, as between the atoms. Most metals' empty p shells aren't projected on, so their neighbours' counts and shares take in part of that weight.", "The d shell of Th is wide enough to take in part of the neighbours' states, so its weight in the filled states and at the Fermi level can be too high.", "The f shell of Th is empty in the free atom, so its count is mixed in from other states, and its weight in the filled states and at the Fermi level depends much on the projection.", "These states are calculated without spin–orbit coupling, which would split Br 4p, Th 5f and Th 6d."], "caution": "The crystal's structure or ground state is in some doubt; see the notes after the results.", "values": {"filled_shells": {"Co 3d": {"electrons_per_atom": 7.9, "centre_eV": -2.07, "lower_mark_eV": -2.8, "upper_mark_eV": -1.7}, "Th 6d": {"electrons_per_atom": 2.7, "centre_eV": -2.5, "lower_mark_eV": -5.5, "upper_mark_eV": -0.5}, "Th 5f": {"electrons_per_atom": 0.5, "centre_eV": -1.98, "lower_mark_eV": -3.9, "upper_mark_eV": -0.5}, "Br 4p": {"electrons_per_atom": 5.3, "centre_eV": -4.58, "lower_mark_eV": -5.4, "upper_mark_eV": -3.2}}, "states_at_the_fermi_level_per_eV_per_atom": 0.48, "mean_states_per_eV_per_atom_in_ranges_from_the_fermi_level": {"−1.5 to 0 eV": 0.39, "−0.3 to 0 eV": 0.41, "0 to 0.3 eV": 0.5, "0 to 1.5 eV": 0.65}, "shares_at_the_fermi_level_percent": {"Th 6d": 60, "Th 5f": 15, "Co 3d": 5, "Br 4p": 4, "the rest": 16}, "states_at_the_fermi_level_per_eV_per_atom_of_its_element": {"Co 3d": 0.12, "Th 6d": 0.73, "Th 5f": 0.18, "Br 4p": 0.05}}, "structure": {"cell": {"a": 7.245, "b": 3.844, "c": 11.332, "beta": 115.4}, "sites": [["Co", "2a", 0, 0, 0], ["Th", "4i", 0.2523, 0, 0.8549], ["Br", "4i", 0.5589, 0, 0.3498]], "relaxed_in": "r²SCAN+rVV10", "starting_structure": "a calculated one from the Alexandria database"}, "ground_state": {"method": "r²SCAN+rVV10", "program": "our DFT code", "energy_above_hull_meV_per_atom": 0, "magnetic_order": "none"}, "notes_on_the_results": {"notes": ["Within 1.5 eV of the Fermi level the density of states, per eV and atom and averaged over about 0.1 eV, is highest (1.09) at +1.10 eV. It stays above half of that from +0.48 to +1.28 eV. Within 1.5 eV of the Fermi level it is lowest (0.20) at −1.45 eV.", "The remaining notes are on the crystal's structure and ground state.", "The crystal's relaxation moved far from the starting structure."]}, "run_times": {"this_property": ["Our DFT code, r²SCAN+rVV10 single point with density of states (5 atoms, 11×11×11 k-mesh, 19×19×19 k-mesh for the density of states): 2.1 min on 16 vCPUs (Intel Xeon)."]}}